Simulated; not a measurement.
{"formula": "V6O5F19", "space_group": "P1", "property": "electric field gradients and quadrupole couplings", "method": {"name": "r²SCAN+U+rVV10 (U = 1 eV on V)", "program": "dft", "known_error": "In our tests on 74 crystals, none a known magnet or with a U, 83 quadrupole couplings lay typically 10% from the measured ones, but small ones can be far off, and in four salts with nearly degenerate d orbitals Fe's Mössbauer splittings were mostly 1.6 to 3 times too large."}, "notes": ["The gradients are for atoms at rest. Vzz is the tensor's principal value of largest size. A coupling is the size of eQVzz/h, for the isotope's tabulated quadrupole moment Q (Stone, IAEA, INDC(NDS)-0833, 2021). A site's number counts its element's sites in the structure's order.", "The gradients are those of the magnetic state, whose order, uneven filling of the orbitals or slight distortion can give a site a gradient or an asymmetry that the structure's symmetry forbids. Where it makes a site's atoms differ, the largest is given. An NQR line leaves out the hyperfine field of that order, which would split it.", "The remaining notes are on the crystal's structure and ground state.", "In our tests on five chlorides and bromides, the gap in r²SCAN with a U was up to 1.5 eV too narrow. We have tested no fluoride, whose gap may be several eV too narrow.", "r²SCAN+U+rVV10 can choose the wrong magnetic order, or give one to a crystal that really has none.", "A U can give moments to a compound with one d electron that really has none, as it does the metal SrVO₃, and VO₂, whose ions really pair."], "caution": "Some of these results are doubtful; see the notes after them.", "values": {"sites": {"V1": {"Vzz_1e21_V_per_m2": 11.0, "asymmetry": 0.61, "Vzz_axis": "at 90° to its shortest bond (to O)", "isotope": "51V", "quadrupole_coupling_size_MHz": 13.9, "highest_NQR_line_MHz": 2.85}, "V2": {"Vzz_1e21_V_per_m2": 9.96, "asymmetry": 0.68, "Vzz_axis": "at 90° to its shortest bond (to O)", "isotope": "51V", "quadrupole_coupling_size_MHz": 12.5, "highest_NQR_line_MHz": 2.55}, "V3": {"Vzz_1e21_V_per_m2": -7.44, "asymmetry": 0.84, "Vzz_axis": "towards a neighbouring F", "isotope": "51V", "quadrupole_coupling_size_MHz": 9.36, "highest_NQR_line_MHz": 1.85}, "V4": {"Vzz_1e21_V_per_m2": 10.9, "asymmetry": 0.59, "Vzz_axis": "at 88° to its shortest bond (to O)", "isotope": "51V", "quadrupole_coupling_size_MHz": 13.7, "highest_NQR_line_MHz": 2.83}, "V5": {"Vzz_1e21_V_per_m2": 4.63, "asymmetry": 0.53, "Vzz_axis": "towards a neighbouring F", "isotope": "51V", "quadrupole_coupling_size_MHz": 5.83, "highest_NQR_line_MHz": 1.21}, "V6": {"Vzz_1e21_V_per_m2": -7.55, "asymmetry": 0.9, "Vzz_axis": "towards a neighbouring F", "isotope": "51V", "quadrupole_coupling_size_MHz": 9.5, "highest_NQR_line_MHz": 1.86}, "O1": {"Vzz_1e21_V_per_m2": 3.93, "asymmetry": 0.76, "isotope": "17O", "quadrupole_coupling_size_MHz": 2.43, "highest_NQR_line_MHz": 0.67}, "O2": {"Vzz_1e21_V_per_m2": -4.06, "asymmetry": 0.25, "isotope": "17O", "quadrupole_coupling_size_MHz": 2.52, "highest_NQR_line_MHz": 0.746}, "O3": {"Vzz_1e21_V_per_m2": 3.84, "asymmetry": 0.87, "isotope": "17O", "quadrupole_coupling_size_MHz": 2.37, "highest_NQR_line_MHz": 0.641}, "O4": {"Vzz_1e21_V_per_m2": -3.93, "asymmetry": 0.46, "isotope": "17O", "quadrupole_coupling_size_MHz": 2.43, "highest_NQR_line_MHz": 0.702}, "O5": {"Vzz_1e21_V_per_m2": -3.95, "asymmetry": 0.28, "isotope": "17O", "quadrupole_coupling_size_MHz": 2.44, "highest_NQR_line_MHz": 0.722}, "F1": {"Vzz_1e21_V_per_m2": 7.89, "asymmetry": 0.48}, "F2": {"Vzz_1e21_V_per_m2": 7.23, "asymmetry": 0.94}, "F3": {"Vzz_1e21_V_per_m2": -7.35, "asymmetry": 0.82}, "F4": {"Vzz_1e21_V_per_m2": 13.9, "asymmetry": 0.03}, "F5": {"Vzz_1e21_V_per_m2": 10.1, "asymmetry": 0.26}, "F6": {"Vzz_1e21_V_per_m2": 10.6, "asymmetry": 0.11}, "F7": {"Vzz_1e21_V_per_m2": 12.7, "asymmetry": 0.22}, "F8": {"Vzz_1e21_V_per_m2": 8.3, "asymmetry": 0.48}, "F9": {"Vzz_1e21_V_per_m2": 6.92, "asymmetry": 0.99}, "F10": {"Vzz_1e21_V_per_m2": 4.41, "asymmetry": 0.5}, "F11": {"Vzz_1e21_V_per_m2": 8.02, "asymmetry": 0.48}, "F12": {"Vzz_1e21_V_per_m2": 4.37, "asymmetry": 0.61}, "F13": {"Vzz_1e21_V_per_m2": -7.19, "asymmetry": 0.93}, "F14": {"Vzz_1e21_V_per_m2": 10.0, "asymmetry": 0.22}, "F15": {"Vzz_1e21_V_per_m2": 13.9, "asymmetry": 0.18}, "F16": {"Vzz_1e21_V_per_m2": 12.5, "asymmetry": 0.4}, "F17": {"Vzz_1e21_V_per_m2": 8.28, "asymmetry": 0.47}, "F18": {"Vzz_1e21_V_per_m2": 7.07, "asymmetry": 0.81}, "F19": {"Vzz_1e21_V_per_m2": -7.01, "asymmetry": 0.99}}}, "structure": {"cell": {"a": 5.045, "b": 5.376, "c": 13.771, "alpha": 81.21, "beta": 89.9, "gamma": 89.11}, "sites": [["V", "1a", 0, 0, 0], ["V", "1a", 0.0318, 0.4339, 0.3371], ["V", "1a", 0.1481, 0.7258, 0.682], ["V", "1a", 0.5117, 0.4838, 0.0149], ["V", "1a", 0.546, 0.9063, 0.3425], ["V", "1a", 0.645, 0.1947, 0.6653], ["O", "1a", 0.3558, 0.2333, 0.0459], ["O", "1a", 0.388, 0.9, 0.706], ["O", "1a", 0.7611, 0.8447, 0.9691], ["O", "1a", 0.8561, 0.6854, 0.3081], ["O", "1a", 0.8873, 1.0163, 0.6406], ["F", "1a", 0.1748, 0.7339, 0.5563], ["F", "1a", 0.1708, 0.3921, 0.2251], ["F", "1a", 0.1832, 0.0723, 0.8927], ["F", "1a", 0.244, 0.7216, 0.0405], ["F", "1a", 0.281, 0.4142, 0.7085], ["F", "1a", 0.2571, 0.0823, 0.3758], ["F", "1a", 0.3397, 0.5853, 0.3728], ["F", "1a", 0.4493, 0.2324, 0.5601], ["F", "1a", 0.4398, 0.5648, 0.8908], ["F", "1a", 0.4502, 0.9034, 0.2223], ["F", "1a", 0.6745, 0.1768, 0.7915], ["F", "1a", 0.6714, 0.8355, 0.4603], ["F", "1a", 0.6771, 0.5239, 0.1221], ["F", "1a", 0.7773, 0.5006, 0.64], ["F", "1a", 0.7524, 0.2023, 0.3107], ["F", "1a", 0.8373, 0.3288, 0.9748], ["F", "1a", 0.9519, 0.6874, 0.7872], ["F", "1a", 0.9481, 0.3443, 0.4594], ["F", "1a", 0.9448, 0.0072, 0.1242]], "relaxed_in": "r²SCAN+U+rVV10 (U = 1 eV on V)", "starting_structure": "a calculated one from the Materials Project"}, "ground_state": {"method": "r²SCAN+U+rVV10", "program": "dft", "energy_above_hull_meV_per_atom": 27, "magnetic_order": "antiferromagnetic"}, "notes_on_the_results": {"notes": ["By Löwdin's projections, V1's d orbitals hold 3.04 electrons, and dxy + dx²−y² − (dxz + dyz)/2 − dz² is +0.32, with z along the axis of Vzz; V2's d orbitals hold 3.00 electrons, and dxy + dx²−y² − (dxz + dyz)/2 − dz² is +0.24, with z along the axis of Vzz; V4's d orbitals hold 3.04 electrons, and dxy + dx²−y² − (dxz + dyz)/2 − dz² is +0.31, with z along the axis of Vzz. These counts move charge from anions to cations, so they compare only between sites with like neighbours, and to about 0.03 electron. A positive imbalance makes Vzz more positive, but uneven p orbitals, which aren't counted, often outweigh it.", "Where the asymmetry is near 1, Vzz's sign and axis say little.", "The remaining notes are on the crystal's structure and ground state.", "The crystal's relaxation moved far from the starting structure.", "Started from a learned potential's guess instead, DFT relaxes the crystal into another form, with space group P1 and 11.84 Å³ per atom, which is 6 meV per atom lower.", "Another structure of this formula, one from the Materials Project in space group P1 too but with its atoms arranged differently, lies 12 meV per atom below the crystal.", "The electrons with a U may settle in several states, and this is the lowest that a search found in this cell."]}, "run_times": {"this_property": ["r²SCAN+U+rVV10 single point with electric field gradients (60 atoms, 60 k-points, spin-polarised): 6.9 min on 16 vCPUs (Intel Xeon).", "r²SCAN+U+rVV10 single point (60 atoms, 60 k-points, spin-polarised): 11 min on 16 vCPUs (Intel Xeon).", "Together these used 4.9 vCPU-hours."]}}